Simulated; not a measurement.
{"formula": "CsHgNbCl6", "space_group": "P312", "property": "effective masses", "method": {"name": "r²SCAN+rVV10 without spin–orbit coupling or phonons, as the bare bands' conductivity masses, averaged over each edge's carriers at 300 K", "program": "The DFT code and BoltzTraP2 26.3.1"}, "notes": ["A carrier's mass is the harmonic mean over directions.", "The distance to the next band is the least at one k-point, among the states within 0.1 eV of the edge.", "Spin–orbit coupling on its heavy atoms can change the masses markedly.", "Coordinates of k are in the reciprocal axes of the conventional cell.", "The remaining notes are on the crystal's structure and ground state.", "The gap of a halide in r²SCAN+rVV10 is typically 25 to 35% too narrow, by our tests."], "caution": "Some of these results are doubtful; see the notes after them.", "values": {"electron_mass_mₑ": 6.7, "electron_masses_by_direction_mₑ": {"in the ab plane": 15, "along c": 3.2}, "electron_density_of_states_mass_mₑ": 13, "effective_density_of_conduction_states_at_300_K_per_cm3": 1.2e+21, "conduction_bottom_at": "near k = (0, 0, 0.43)", "distance_to_the_next_conduction_band_eV": 0.0, "hole_mass_mₑ": 14, "hole_masses_by_direction_mₑ": {"in the ab plane": 11, "along c": 29}, "hole_density_of_states_mass_mₑ": 13, "effective_density_of_valence_states_at_300_K_per_cm3": 1.2e+21, "valence_top_at": "near k = (0.33, 0.33, 0.48)", "distance_to_the_next_valence_band_eV": 1.55}, "structure": {"cell": {"a": 7.849, "c": 5.963}, "sites": [["Cs", "1a", 0, 0, 0], ["Hg", "1d", "1/3", "2/3", 0.5], ["Nb", "1f", "2/3", "1/3", 0.5], ["Cl", "6l", 0.4198, 0.0849, 0.7276]], "relaxed_in": "r²SCAN+rVV10", "starting_structure": "a calculated one from the Alexandria database"}, "ground_state": {"method": "r²SCAN+rVV10", "program": "dft", "energy_above_hull_meV_per_atom": 124, "magnetic_order": "none"}, "notes_on_the_results": {"on_the_method": {"known_error": "We have no test on bands as narrow as its electrons' and holes', whose masses depend strongly on the functional, and whose real carriers often hop as small polarons."}}, "run_times": {"this_property": ["r²SCAN+rVV10 single point with band energies, 2 runs (9 atoms, 36 k-points): 10 s (bands at 1 k-point) and 15 s (bands at 32 k-points) on 4 vCPUs (Intel Xeon).", "r²SCAN+rVV10 single point with band energies, 4 runs (9 atoms, 36 k-points): from 12 s (bands at 179 k-points) to 28 s (bands at 320 k-points) on 16 vCPUs (Intel Xeon), summing to 80 s.", "BoltzTraP2, band interpolation and Boltzmann transport (9 atoms, 4 bands, 351 irreducible k-points): 5 s on 4 vCPUs (AMD EPYC).", "Together these used 23 vCPU-minutes."]}}